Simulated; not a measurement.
{"formula": "Sr3Zn4Ga2", "space_group": "C2/m", "property": "electric field gradients and quadrupole couplings", "method": {"name": "r²SCAN", "program": "dft", "known_error": "In our tests on 74 crystals, 83 quadrupole couplings of various elements lay typically 10% from the measured ones, and within 25% four times in five, though small ones can be far off."}, "notes": ["The gradients are for atoms at rest. Vzz is the tensor's principal value of largest size. A coupling is the size of eQVzz/h, for the isotope's tabulated quadrupole moment Q (Stone, IAEA, INDC(NDS)-0833, 2021). A site's number counts its element's sites in the structure's order."], "caution": "Some of these results are doubtful; see the notes after them.", "structure": {"cell": {"a": 11.512, "b": 4.504, "c": 8.931, "beta": 104.56}, "sites": [["Sr", "2a", 0, 0, 0], ["Sr", "4i", 0.3337, 0, 0.3357], ["Zn", "4i", 0.0569, 0, 0.387], ["Zn", "4i", 0.2823, 0, 0.9445], ["Ga", "4i", 0.3928, 0, 0.7232]], "relaxed_in": "r²SCAN", "starting_structure": "a calculated one from the Alexandria database"}, "values": {"sites": {"Sr1": {"Vzz_1e21_V_per_m2": 2.79, "asymmetry": 0.04, "isotope": "87Sr", "quadrupole_coupling_size_MHz": 20.6, "highest_NQR_line_MHz": 3.43}, "Sr2": {"Vzz_1e21_V_per_m2": 1.98, "asymmetry": 0.7, "isotope": "87Sr", "quadrupole_coupling_size_MHz": 14.6, "highest_NQR_line_MHz": 2.34}, "Zn1": {"Vzz_1e21_V_per_m2": 9.09, "asymmetry": 0.36, "isotope": "67Zn", "quadrupole_coupling_size_MHz": 26.8, "highest_NQR_line_MHz": 7.86}, "Zn2": {"Vzz_1e21_V_per_m2": 8.36, "asymmetry": 0.37, "isotope": "67Zn", "quadrupole_coupling_size_MHz": 24.7, "highest_NQR_line_MHz": 7.21}, "Ga": {"Vzz_1e21_V_per_m2": 7.51, "asymmetry": 0.18, "Vzz_axis": "at 90° to its shortest bond (to Zn)", "isotope": "69Ga", "quadrupole_coupling_size_MHz": 31.1, "highest_NQR_line_MHz": 15.6}}}, "ground_state": {"method": "r²SCAN", "program": "dft", "energy_above_hull_meV_per_atom": 6, "magnetic_order": "none"}, "notes_on_the_results": {"notes": ["By Löwdin's projections, Ga's p orbital along the axis of Vzz holds 0.92 electrons, and the two across it 1.05 each on average. These counts move charge from anions to cations, so they compare only between sites with like neighbours, and to about 0.03 electron. In our tests an imbalance of under 0.2 electron followed the gradient poorly.", "At Sr1, Sr2, Zn1 and Zn2, a coarser mesh of k-points may change the gradient by up to a quarter, or by 0.04 × 10²¹ V/m² where it is small."]}, "run_times": {"this_property": ["r²SCAN single point with electric field gradients, 2 runs (9 atoms): 20 s (800 k-points) and 32 s (1,728 k-points) on 16 vCPUs (AMD EPYC).", "r²SCAN single point (9 atoms, 480 k-points): 17 s on 16 vCPUs (AMD EPYC).", "Together these used 18 vCPU-minutes."]}}